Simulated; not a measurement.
{"formula": "Ge", "space_group": "P4_32_12", "property": "Seebeck coefficient against doping and temperature", "of": {"carriers": "holes"}, "method": {"name": "Boltzmann equation at a constant relaxation time, on HSE06's bands with spin–orbit coupling, as our own script fitted them to its levels and r²SCAN's", "program": "The DFT code and BoltzTraP2 26.3.1", "known_error": "In our tests on 16 doped crystals with gaps under 1 eV in r²SCAN, it missed 66 measured coefficients by 20 μV/K in the median, and nine in ten by under 70."}, "notes": ["BoltzTraP2 interpolated the bands from 578 k-points that symmetry leaves distinct, and misses further points near the edges by about 4 meV.", "Each mass is that of one parabolic band with as many holes and the same conductivity or Seebeck coefficient. Those are of the holes alone, and count the undoped crystal's own among them.", "The values without an axis are for grains of all orientations side by side.", "While one sign of carrier conducts, the coefficient depends on how the relaxation time changes with energy, and not on its length. The second set of values has scattering in proportion to the density of states, which in doped crystals missed measurements by more, nearly always falling short, and sometimes had the wrong sign.", "The highest power factor is sought among the dopings of 10¹⁷ to 10²¹ per cm³ that give the coefficient the carriers' own sign, and leave the Fermi level within 0.5 eV of the gap.", "Doping only moves the Fermi level in the static crystal's bands, which is crude at 10²¹ per cm³. Phonon drag and polarons are left out, and whether the crystal can be so doped or so heated isn't calculated.", "The remaining notes are on the crystal's structure and ground state.", "The measured crystal that matches it was made under high pressure, and may be only metastable at normal pressure.", "A real form can lie above another if it is made at high pressure or temperature. DFT can also misrank two forms, as r²SCAN puts rutile above anatase, and hcp Co above bcc."], "caution": "Some of these results are doubtful; see the notes after them.", "values": {"net_doping_per_cm3": [1e+18, 1e+19, 1e+20, 1e+21], "seebeck_coefficient_microvolt_per_K": {"300 K": [540, 342, 156, 48], "600 K": [632, 435, 243, 91], "900 K": [507, 490, 298, 126]}, "seebeck_coefficient_with_scattering_by_density_of_states_microvolt_per_K": {"300 K": [493, 297, 110, 19], "600 K": [570, 374, 181, 39], "900 K": [-70, 409, 231, 65]}, "seebeck_coefficient_by_axis_microvolt_per_K": {"a": {"300 K": [534, 337, 149, 40], "600 K": [622, 424, 232, 79], "900 K": [504, 477, 284, 113]}, "c": {"300 K": [574, 376, 188, 67], "600 K": [677, 480, 286, 120], "900 K": [516, 533, 339, 156]}}, "conductivity_over_relaxation_time_1e18_per_ohm_m_s": {"300 K": [0.095, 0.94, 9.0, 63], "600 K": [0.08, 0.8, 7.7, 59], "900 K": [0.081, 0.67, 6.5, 53]}, "conductivity_over_relaxation_time_by_axis_1e18_per_ohm_m_s": {"a": {"300 K": [0.12, 1.2, 11, 69], "600 K": [0.097, 0.97, 9.2, 63], "900 K": [0.092, 0.77, 7.4, 55]}, "c": {"300 K": [0.039, 0.39, 4.3, 51], "600 K": [0.046, 0.46, 4.7, 50], "900 K": [0.058, 0.47, 4.8, 48]}}, "undoped_seebeck_coefficient_microvolt_per_K": {"600 K": -315, "900 K": -230}, "undoped_seebeck_coefficient_with_scattering_by_density_of_states_microvolt_per_K": {"600 K": -740, "900 K": -487}, "undoped_seebeck_coefficient_by_axis_microvolt_per_K": {"a": {"600 K": -269, "900 K": -217}, "c": {"600 K": -453, "900 K": -266}}, "undoped_conductivity_over_relaxation_time_1e18_per_ohm_m_s": {"600 K": 0.0015, "900 K": 0.057}, "undoped_conductivity_over_relaxation_time_by_axis_1e18_per_ohm_m_s": {"a": {"600 K": 0.0017, "900 K": 0.063}, "c": {"600 K": 0.0011, "900 K": 0.045}}, "undoped_carriers_of_each_sign_per_cm3": {"600 K": 5600000000000000.0, "900 K": 2.6e+17}, "fermi_level_below_the_valence_band_top_eV": {"300 K": [-0.1, -0.04, 0.04, 0.2], "600 K": [-0.26, -0.14, -0.01, 0.19], "900 K": [-0.44, -0.26, -0.08, 0.16]}, "conductivity_mass_in_electron_masses": {"300 K": [0.3, 0.3, 0.31, 0.45], "600 K": [0.35, 0.35, 0.37, 0.48], "900 K": [0.42, 0.42, 0.43, 0.53]}, "seebeck_mass_in_electron_masses": {"300 K": [1.4, 1.4, 1.4, 1.6], "600 K": [1.5, 1.5, 1.5, 1.6], "900 K": [1.5, 1.5, 1.5, 1.6]}, "highest_power_factor_over_relaxation_time_1e10_W_per_m_K2_s": {"300 K": 22, "600 K": 56, "900 K": 88}, "doping_at_that_power_factor_per_cm3": {"300 K": 1e+20, "600 K": 4e+20, "900 K": 6e+20}, "seebeck_coefficient_at_that_power_factor_microvolt_per_K": {"300 K": 147, "600 K": 146, "900 K": 159}, "gap_of_these_bands_eV": 0.93}, "structure": {"cell": {"a": 5.948, "c": 7.09}, "sites": [["Ge", "4a", 0.0846, 0.0846, 0], ["Ge", "8b", 0.1272, 0.6692, 0.9944]], "relaxed_in": "r²SCAN", "starting_structure": "a measured one from the Crystallography Open Database"}, "ground_state": {"method": "r²SCAN", "program": "dft", "energy_above_hull_meV_per_atom": 177, "magnetic_order": "none"}, "notes_on_the_results": {"notes": ["The bands are r²SCAN's, corrected by a fit to HSE06's own levels at 36 k-points. Near the edges the fit misses a point that is left out of it by about 6 meV, on average.", "The bands have a gap of 0.93 eV, against a gap of 0.70 eV in r²SCAN with spin–orbit coupling. HSE06 was made self-consistent on a thin k-mesh, which can widen a narrow gap by about 0.05 eV.", "Within 0.3 eV of their top, the valence bands have maxima at a point near k = (0.35, 0.33, 0) (4 valleys), at M (one valley, in one spin–orbit branch, 0.12 eV lower), at a point near k = (0.35, 0.35, 0) (4 valleys, in one spin–orbit branch, 0.15 eV lower) and at M (one valley, in one spin–orbit branch, 0.15 eV lower). Here k is in the reciprocal axes of the conventional cell. Valleys with a barrier of under 15 meV between them count as one. Where the coupling parts the spins, a valley that is named for a point may lie beside it.", "The undoped crystal's own electrons and holes change the coefficient by 10 μV/K or more up to 10¹⁸ per cm³ at 900 K, and the second set's often at heavier doping and lower temperature too. Those values hang on the gap, and on giving electrons and holes the same relaxation time.", "The undoped values hang on the gap, and the coefficient above all on the assumption that electrons and holes have the same relaxation time. At 600 K they hold only for a perfect crystal, since a real one's defects can outnumber so few carriers. At 300 K the gap is too wide for the sums to give them.", "The remaining notes are on the crystal's structure and ground state.", "Another structure of this formula, a measured one (COD 9011999) in space group Fd-3m, lies 176 meV per atom below the crystal.", "At its size, the gap in r²SCAN is typically 20 to 40% too narrow, by our tests, and can be under half the real one."]}, "run_times": {"this_property": ["r²SCAN+SOC single point with band energies, 11 runs (12 atoms, 72 k-points): from 12 s (bands at 2 k-points) to 1.7 min (bands at 58 k-points) on 16 vCPUs, summing to 7.8 min.", "Gaussian-process model of a hybrid's correction to the bands, 3 runs: 3 to 7 s each on 4 vCPUs (AMD EPYC), summing to 15 s.", "HSE06+SOC single point with band energies, 4 runs (12 atoms, 3×3×3 k-mesh, light settings): from 77 s (bands at 6 k-points) to 1.9 min (bands at 9 k-points) on 32 vCPUs (AMD EPYC), summing to 6.2 min.", "BoltzTraP2, band interpolation and Boltzmann transport (12 atoms, 22 bands, 578 irreducible k-points): 19 s on 4 vCPUs (Intel Xeon).", "BoltzTraP2, band interpolation and search for valleys (12 atoms, 22 bands, 578 irreducible k-points): 13 s on 4 vCPUs (AMD EPYC).", "Together these used 5.5 vCPU-hours."]}}